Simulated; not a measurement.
{"property": "adsorption energy", "adsorbate": "O2", "adsorbate_name": "oxygen", "adsorbate_formula": "O2", "surface": "bare Ta(110)", "series": ["Adsorption of light diatomic gases on bare Ta(110), changing the molecule", "Adsorption of oxidants on bare Ta(110), changing the oxidant", "Adsorption of O2 on the close-packed faces of bare metals, changing the metal"], "definition": "The energy of the slab with one adsorbate, less those of the relaxed clean slab and the free adsorbate, so that a negative one means binding. It has no zero-point, thermal or spin–orbit term.", "method": "Plane-wave PAW DFT, with a dipole correction and Gaussian smearing of 0.2 eV, extrapolated to none. r²SCAN+rVV10 relaxed the slabs at a cutoff of 570 eV with a shifted 3×3 mesh. rev-vdW-DF2, vdW-DF2 and RPBE each relaxed the lowest structure and its references again, with no search of its own (so a looser form may be lower in it) and with the slab scaled to its own lattice, at 510 eV (570 for vdW-DF2). The free adsorbate is in a box, at Γ with 0.01 eV of smearing. The DFT code's cutoffs are the middle of a smooth edge, and its single points have its search for lower electronic states. The slab's runs have no spin, and that with the adsorbate was tested for a magnetic state.", "slab": "The slab was cut from the bulk crystal, with 4 atomic layers. The lowest 2 are held at the bulk's places. Its cell has 64 Ta, and one adsorbate on one side, which is 0.81 per nm².", "search": "The learned potential PET-MAD with D3 and another learned potential proposed poses from 208 starts and 24 further moves. DFT took a few steps in 7 trials, and went on to relax 3. The search was for the whole molecule, and didn't look for its reactions, whose products may lie much lower. Starts were put in contact, so a barrier may lie between the gas and a structure here.", "known_errors": "Against 21 measured energies of atoms, CH₃, CO and NO on late transition metals, most at a higher coverage than ours, r²SCAN+rVV10 failed our check. It missed them by 0.55 eV on average (23% of their mean), always binding too strongly, and changes between like cases by 0.14 eV (38%). The other methods' errors in the energies were 20% in rev-vdW-DF2, 8% in vdW-DF2 and 8% in RPBE. For CO and NO alone r²SCAN+rVV10's error was 51%, and it put CO on another site on 4 of 5 metals where it is measured on top. Against the RPA on its own structures, on Cu, Ru, Mo and TiN, r²SCAN+rVV10 bound molecules more strongly by 0.42 eV on average (44%, in 38 cases), and atoms and radicals by 0.45 eV (12%, in 17). rev-vdW-DF2 did so by 21% and 13%. In 70 random cases, two searches that were at least as thorough as this one differed by over 0.05 eV in five (by up to 1.2 eV, or about 50%), and in a sixth only one of them found a minimum with the molecule whole. So a lower structure is missed in a few per cent or more. In 25 cases, 1.3 to 2 times the area moved the energy by 0.02 eV on average (1%), and 0.19 at most. On ten metallic faces two more held layers moved CO's and O's energies by 0.06 eV on average (2%), and by 0.13 at most.", "outcome": "No start stayed whole when DFT relaxed it, even one that began with no bond to the surface, so there is no value for the whole adsorbate. The rest is for the lowest product of those starts or of the same at other sites, which needn't be the lowest that there is.", "energy_of_that_product_eV": {"r²SCAN+rVV10": -10.84, "rev-vdW-DF2": -10.15, "vdW-DF2": -10.12, "RPBE": -9.37}, "agreement": "The 4 functionals agree on the sign. They span 1.47 eV, or 14% of r²SCAN+rVV10's value.", "in_r²SCAN+rVV10": {"geometry": {"about": "A bond here is a distance within 0.4 Å of the sum of two covalent radii, or 0.3 Å with H.", "binding": "It is split into 2 × O (bonded to the surface's Ta). Within the adsorbate 1 O–O bond opened.", "bonds_to_the_surface": {"adsorbate O to surface Ta": {"ang": [2.02, 2.02, 2.03, 2.04, 2.07, 2.07], "bond_index_ICOBI": [0.62, 0.63, 0.63, 0.61, 0.53, 0.53]}}, "height_of_its_lowest_O_over_the_outermost_Ta_ang": 1.1, "largest_move_in_the_slab_but_for_H_ang": {"Ta": 0.32}, "shortest_distance_to_its_periodic_images_ang": 8.46}, "rVV10's_term_within_the_whole_eV": -0.17, "bader_charges_e": {"net_on_the_adsorbate's_atoms": -2.53, "at_its_closest_bonds_before_and_after": {"adsorbate O": [0.0, -1.26], "surface Ta": [-0.13, 0.81]}}, "dipole_of_the_free_adsorbate_debye": 0.0, "work_function_clean_and_covered_eV": [4.98, 4.82], "d_band_centre_of_the_clean_site_from_the_fermi_level_eV": {"Ta": 1.24}, "moments_muB": {"free_adsorbate": 2.0, "clean_slab": 0.0, "slab_with_the_adsorbate": 0.0, "of_which_on_the_adsorbate_by_hirshfeld": 0.0}, "structure": {"about": "In Å, from the slab's nearest atom, with z along the outward normal.", "cell_ang": [[11.41, 0.0, 0.0], [-3.803, 10.757, 0.0], [0.0, 0.0, 24.0]], "adsorbate": ["O 1.48 -1.06 0.99", "O 0.43 1.70 1.01"], "nearest_atoms_of_the_slab": ["Ta 0.00 0.00 0.00", "Ta 1.94 2.50 -0.06", "Ta 2.99 -0.24 -0.08", "Ta 1.08 -2.77 -0.05", "Ta -1.03 2.72 -0.04", "Ta 4.04 -2.92 -0.16", "Ta 2.04 -1.51 -2.38", "Ta 1.08 1.17 -2.37", "Ta 1.10 5.22 -0.16", "Ta -1.77 -2.83 -0.15"]}}, "as_the_other_functionals_relaxed_it": {"rev-vdW-DF2": {"lattice_longer_by_percent": 0.2, "bond_from_its_O_to_Ta_ang": 2.03}, "vdW-DF2": {"lattice_longer_by_percent": 2.7, "bond_from_its_O_to_Ta_ang": 2.07}, "RPBE": {"lattice_longer_by_percent": 1.4, "bond_from_its_O_to_Ta_ang": 2.05}}, "orbital_levels_from_the_vacuum_eV": {"about": "An empty level within 1.2 eV of the vacuum is left out.", "r²SCAN+rVV10": {"free_adsorbate": {"highest_filled": -7.38, "lowest_empty": -3.94}}}, "runs_below": "They are those on the slab with its adsorbate, and any that ran out of memory. The references' had like inputs, and are left out with their warnings. The first steps were stopped after six on purpose, which the DFT code can call a failure.", "run_times": ["relaxations with a learned potential, and not DFT (66 atoms): 7 s on one shared H100.", "search for poses with the learned potential PET-MAD-S 1.6.0 and D3 (66 atoms): 305 s on 16 vCPUs (Intel Xeon).", "run in the DFT code that needed more memory, 2 runs: 892 to 2,475 s each on 16 vCPUs (AMD EPYC).", "r²SCAN+rVV10 first steps from several poses in the DFT code (66 atoms): 2,452 s on 32 vCPUs (AMD EPYC).", "r²SCAN+rVV10 relaxation (66 atoms): 1,363 s on 32 vCPUs (AMD EPYC).", "r²SCAN+rVV10 relaxation, 2 runs (66 atoms): 901 to 2,756 s each on 16 vCPUs (AMD EPYC).", "r²SCAN+rVV10 first steps from several poses in the DFT code (66 atoms): 2,264 s on 16 vCPUs (AMD EPYC).", "r²SCAN+rVV10 single point (66 atoms): 1,975 s on 16 vCPUs (AMD EPYC).", "run in the DFT code that needed more memory, 4 runs: 247 to 841 s each on 8 vCPUs (AMD EPYC).", "rev-vdW-DF2 relaxation (66 atoms): 280 s on 8 vCPUs (AMD EPYC).", "rev-vdW-DF2 single point (66 atoms): 143 s on 8 vCPUs (AMD EPYC).", "vdW-DF2 relaxation (66 atoms): 268 s on 16 vCPUs (AMD EPYC).", "vdW-DF2 single point (66 atoms): 273 s on 8 vCPUs (AMD EPYC).", "RPBE relaxation (66 atoms): 445 s on 8 vCPUs (AMD EPYC).", "RPBE single point (66 atoms): 277 s on 8 vCPUs (AMD EPYC)."]}